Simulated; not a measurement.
{"formula": "Sr4PSe2", "space_group": "Cmcm", "property": "orbital make-up of the electronic states", "method": {"name": "r²SCAN+rVV10, with Löwdin's projections of the states", "program": "our DFT code", "known_error": "In our tests on 61 crystals, our DFT code and VASP agreed within 0.05 eV on a centre and 1 point on a share nine times in ten, but another choice of orbitals often changes a share by 10 to 60% of itself, and typically moves a centre by 0.1 eV, or by 0.3 for an early metal's d and 0.7 for a metal's p."}, "notes": ["Our DFT code projects the states on free atoms' orbitals, made orthogonal by Löwdin's method, and our own script averages over energy, so counts and shares are approximate.", "A shell's centre is the mean energy of the middle 80% of its filled states, over all its element's atoms, and its marks are the means around their 10% and 90% points. Its count includes its share of the bonds, so a formally empty shell has one too.", "Energies are from the valence-band top, and states are counted down to −17 eV. A shell may have gaps between its marks, so its centre is a mean and needn't be a level. Weight in a distant band can pull a mark far out, and the centre too.", "The shares of the highest filled and the lowest empty state are means over any states that are degenerate with them. Those within 0.3 eV can differ, since a flatter band nearby can outweigh that state.", "The rest of the states lies in shells that aren't named, such as most elements' outer s, or in no orbital, as between the atoms. Most metals' empty p shells aren't projected on, so their neighbours' counts and shares take in part of that weight.", "The empty d shell of Sr is projected on for the shares, and not for the counts.", "The d shell of Sr is wide enough to take in part of the neighbours' states, so its weight in the filled states can be too high.", "These states are calculated without spin–orbit coupling, which would split Se 4p.", "The remaining notes are on the crystal's structure and ground state.", "r²SCAN+rVV10 can choose the wrong magnetic order, or give one to a crystal that really has none."], "values": {"filled_shells": {"P 3p": {"electrons_per_atom": 4.9, "centre_eV": -1.98, "lower_mark_eV": -2.5, "upper_mark_eV": -1.5}, "Se 4p": {"electrons_per_atom": 5.4, "centre_eV": -3.7, "lower_mark_eV": -4.4, "upper_mark_eV": -3.0}}, "shares_within_0.3_eV_of_the_valence_band_top_percent": {"Sr 4d": 63, "P 3p": 5, "Se 4p": 5, "the rest": 27}, "shares_within_0.3_eV_of_the_conduction_band_bottom_percent": {"Sr 4d": 89, "P 3p": 2, "Se 4p": 1, "the rest": 8}, "shares_of_the_highest_filled_state_percent": {"Sr 4d": 57, "P 3p": 10, "Se 4p": 5, "the rest": 29}, "shares_of_the_lowest_empty_state_percent": {"Sr 4d": 87, "the rest": 13}}, "structure": {"cell": {"a": 4.337, "b": 14.225, "c": 14.653}, "sites": [["Sr", "4a", 0, 0, 0], ["Sr", "4c", 0, 0.4593, 0.25], ["Sr", "8f", 0, 0.2772, 0.6308], ["P", "4c", 0, 0.114, 0.25], ["Se", "8f", 0, 0.3646, 0.059]], "relaxed_in": "r²SCAN+rVV10", "starting_structure": "a calculated one from the Alexandria database"}, "ground_state": {"method": "r²SCAN+rVV10", "program": "our DFT code", "energy_above_hull_meV_per_atom": 94, "magnetic_order": "antiferromagnetic"}, "notes_on_the_results": {"notes": ["The remaining notes are on the crystal's structure and ground state.", "Each spin is spread over several atoms or lies between them. The spin density's absolute value adds up to 0.89 μB per formula unit, and the moments within atomic spheres, without their signs, to 0.17. The state that counts as parallel spins has a net moment of 0.99 μB per formula unit."]}, "run_times": {"this_property": ["Our DFT code, r²SCAN+rVV10 single point with density of states, 2 runs (28 atoms, 63 k-points, 208-point k-mesh for the density of states, spin-polarised): 8.0 to 8.8 min each on 16 vCPUs (Intel Xeon).", "Of these, the runs added for the analysis of the shells (methods run: r²SCAN+rVV10) used 2.3 vCPU-hours.", "A calculation may also rest on runs that weren't added for it."]}}